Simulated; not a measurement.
{"formula": "Li(H2SeO3)(HSeO3)", "space_group": "Pc", "property": "electric field gradients and quadrupole couplings", "method": {"name": "r²SCAN", "program": "dft", "known_error": "In our tests on 74 crystals, 83 quadrupole couplings of various elements lay typically 10% from the measured ones, and within 25% four times in five, though small ones can be far off."}, "notes": ["The gradients are for atoms at rest. Vzz is the tensor's principal value of largest size. A coupling is the size of eQVzz/h, for the isotope's tabulated quadrupole moment Q (Stone, IAEA, INDC(NDS)-0833, 2021). A site's number counts its element's sites in the structure's order.", "Our tests had no ²H. Where water or a CH₃, NH₃ or NH₄ group turns, a measured coupling is an average, and can be far smaller.", "The remaining notes are on the crystal's structure and ground state.", "The gap in r²SCAN is typically 20 to 30% too narrow, by our tests."], "caution": "Some of these results are doubtful; see the notes after them.", "values": {"sites": {"Li": {"Vzz_1e21_V_per_m2": -0.048, "asymmetry": 0.84, "Vzz_axis": "at 47° to its shortest bond (to O)", "isotope": "7Li", "quadrupole_coupling_size_MHz": 0.046, "highest_NQR_line_MHz": 0.026}, "H1": {"Vzz_1e21_V_per_m2": 1.96, "asymmetry": 0.15, "isotope": "2H", "quadrupole_coupling_size_MHz": 0.135, "highest_NQR_line_MHz": 0.107}, "H2": {"Vzz_1e21_V_per_m2": 3.1, "asymmetry": 0.12, "isotope": "2H", "quadrupole_coupling_size_MHz": 0.214, "highest_NQR_line_MHz": 0.167}, "H3": {"Vzz_1e21_V_per_m2": 2.0, "asymmetry": 0.18, "isotope": "2H", "quadrupole_coupling_size_MHz": 0.138, "highest_NQR_line_MHz": 0.11}, "Se1": {"Vzz_1e21_V_per_m2": -40.1, "asymmetry": 0.4}, "Se2": {"Vzz_1e21_V_per_m2": -42.3, "asymmetry": 0.3}, "O1": {"Vzz_1e21_V_per_m2": 13.9, "asymmetry": 0.11, "isotope": "17O", "quadrupole_coupling_size_MHz": 8.57, "highest_NQR_line_MHz": 2.57}, "O2": {"Vzz_1e21_V_per_m2": 13.7, "asymmetry": 0.12, "isotope": "17O", "quadrupole_coupling_size_MHz": 8.48, "highest_NQR_line_MHz": 2.54}, "O3": {"Vzz_1e21_V_per_m2": 14.6, "asymmetry": 0.11, "isotope": "17O", "quadrupole_coupling_size_MHz": 9.03, "highest_NQR_line_MHz": 2.7}, "O4": {"Vzz_1e21_V_per_m2": -13.4, "asymmetry": 0.99, "isotope": "17O", "quadrupole_coupling_size_MHz": 8.27, "highest_NQR_line_MHz": 2.19}, "O5": {"Vzz_1e21_V_per_m2": 13.3, "asymmetry": 0.91, "isotope": "17O", "quadrupole_coupling_size_MHz": 8.23, "highest_NQR_line_MHz": 2.21}, "O6": {"Vzz_1e21_V_per_m2": 13.0, "asymmetry": 0.86, "isotope": "17O", "quadrupole_coupling_size_MHz": 8.08, "highest_NQR_line_MHz": 2.19}}}, "structure": {"cell": {"a": 5.46, "b": 7.935, "c": 7.137, "beta": 122.91}, "sites": [["Li", "2a", 0, 0.2395, 0], ["H", "2a", 0.0072, 0.392, 0.6063], ["H", "2a", 0.4996, 0.2269, 0.5605], ["H", "2a", 0.9039, 0.1485, 0.3317], ["Se", "2a", 0.33, 0.1008, 0.7752], ["Se", "2a", 0.6149, 0.3935, 0.2282], ["O", "2a", 0.0764, 0.0247, 0.5226], ["O", "2a", 0.171, 0.2724, 0.8038], ["O", "2a", 0.4164, 0.2904, 0.3009], ["O", "2a", 0.5792, 0.2045, 0.7204], ["O", "2a", 0.8094, 0.2291, 0.1973], ["O", "2a", 0.9015, 0.4801, 0.4811]], "relaxed_in": "r²SCAN", "starting_structure": "a measured one, of the deuterated compound, from the Crystallography Open Database"}, "ground_state": {"method": "r²SCAN", "program": "dft", "energy_above_hull_meV_per_atom": 0, "magnetic_order": "none"}, "notes_on_the_results": {"notes": ["Where the asymmetry is near 1, Vzz's sign and axis say little."]}, "run_times": {"this_property": ["r²SCAN single point with electric field gradients (24 atoms, 144 k-points): 11 s on 16 vCPUs (AMD EPYC)."]}}